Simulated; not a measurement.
{"formula": "KAuH3", "space_group": "I4/mmm", "property": "spin–orbit splittings at the band edges", "method": {"name": "r²SCAN with spin–orbit coupling", "program": "dft", "known_error": "In our tests on 11 semiconductors with no atom heavier than tellurium, r²SCAN's split-off energies were typically 5% under the measured ones (in Carrier and Wei, arXiv:cond-mat/0403409), while its gaps are usually too narrow, and its spin splittings have had only one test against measurement (Sakano et al., arXiv:1205.3005)."}, "notes": ["The bands, and so the gap, were made self-consistent with spin–orbit coupling, with no atom moved.", "The crystal has an inversion, which with time reversal keeps every level twofold, so no band's spins are split.", "Coordinates of k are in the reciprocal axes of the conventional cell.", "The remaining notes are on the crystal's structure and ground state.", "The gap in r²SCAN is typically 20 to 30% too narrow, by our tests."], "values": {"r²SCAN_gap_without_the_coupling_eV": 2.02, "r²SCAN_gap_with_the_coupling_eV": 1.97, "valence_top_at": "near k = (0.43, 0, 0)", "conduction_bottom_at": "near k = (0.48, 0, 0)", "valence_spin_splitting_meV": 0, "valence_spin_splitting_coefficient_α_eV_Å": 0, "conduction_spin_splitting_meV": 0, "conduction_spin_splitting_coefficient_α_eV_Å": 0}, "structure": {"cell": {"a": 5.848, "c": 8.449}, "sites": [["K", "4d", 0, 0.5, 0.25], ["Au", "2a", 0, 0, 0], ["Au", "2b", 0, 0, 0.5], ["H", "4e", 0, 0, 0.1961], ["H", "8h", 0.3, 0.3, 0]], "relaxed_in": "r²SCAN", "starting_structure": "a calculated one, made by putting other elements into a structure from the Materials Project or the Crystallography Open Database and relaxing it with the learned potential PET-OMat"}, "ground_state": {"method": "r²SCAN", "program": "dft", "energy_above_hull_meV_per_atom": 6, "magnetic_order": "none"}, "notes_on_the_results": {"notes": ["Without the coupling, neither edge is a threefold level that lies clear of the other bands, so no split-off energy is given."]}, "run_times": {"this_property": ["r²SCAN+SOC single point with band energies (10 atoms, 75 k-points, with a search for the band edges over many further k-points): 11 s on 16 vCPUs (Intel Xeon)."]}}